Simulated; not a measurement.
{"property": "how strain changes a hop's barrier", "host": "bixbyite In2O3", "formula": "In2O3", "defect": "an interstitial Ru", "symbol": "Ru_i", "method": "Plane-wave PAW DFT, in a supercell of 160 sites with one k-point away from Γ, Gaussian smearing of 0.01 eV and no symmetry, at 0 K and without vibrations, dispersion or spin–orbit coupling. The starts are the lowest form and the highest saddle of the lowest path for long-range travel that a search with elastic bands had found in r²SCAN, without strain and with an older build. r²SCAN relaxed the atoms to 0.005 eV/Å without strain, and to 0.01 at each strain of the series. The saddle, to twice those forces, came from a minimum-mode search that tested its curvature and order once but not its ends, and was mostly followed by relaxations across that mode and our own Newton steps along it. HSE06 and PBEsol each moved the atoms again, without strain. Each method has its own lattice and elastic constants, and its cutoff's middle is 570 eV in r²SCAN, 510 eV in HSE06 and 510 eV in PBEsol. Each relaxed cell was searched for lower electronic states, with an open shell's net spin held. A strained one starts from the unstrained structure and magnetic order, so another form may come lower under strain. Dipoles come from the stress less the perfect supercell's, averaged over the defect's own symmetry. Charged formation energies have Kumagai and Oba's correction, with r²SCAN's static permittivity and its slope in the strain. Their dipoles take the band edge's own slope, in place of the program's estimated offset. A barrier is a plain difference of energies.", "known_error": "This kind missed its check against measurements. The main methods missed five measured migration volumes, all small, by 93% of their mean size on average. Only one was in a host with a gap, germanium, where r²SCAN has the right sign but over twice the size. No saddle's anisotropy was checked. A migration volume can depend on the supercell's size, mostly in oxides and Ge. In r²SCAN a larger supercell changed 13 of 77 migration volumes by over 10% and 0.5 Å³, with a median of 19% among those. Ten of them were among the 32 in oxides, and two among the five in Ge.", "definitions": "Strain and stress are positive in tension. The conventional cell's a lies along x and its b in the plane of x and y, and tensors are listed as xx, yy, zz, yz, xz and xy. The elastic dipole is minus the formation energy's slope in the strain, with the atoms' chemical potentials fixed. The relaxation volume is that energy's slope in the pressure, where 1 Å³ is 6.24 meV/GPa. It's the crystal's change of volume at a fixed number of sites. An atom's listed neighbours are only its nearest, and may leave out bonds that are over about a tenth longer. A charged defect's values depend on where its electrons go, and have the Fermi level tied to the valence band's top unless they name the conduction band. Where a strain splits either edge, dipoles and slopes take its mean. The barrier is the saddle's energy over the lowest form's, which needn't lie beside it, and leaves out the defect's formation. The migration dipole is the saddle's less the mean over the lowest form's orientations, and a positive migration volume means that pressure raises the barrier. Under biaxial strain the crystal is a film on the named plane with a free face, and under uniaxial stress a bar along the named direction with free sides, both by linear elasticity. Slopes are for the printed orientation under each equivalent plane or direction. The series takes at each sign the one that lowers the energy most, as if the defect could turn, and does so for the form and the saddle separately, so it gives the easiest copy of this hop, which needn't be enough for long-range travel. The barrier's slopes hold only while a strain splits the lowest form's orientations by less than kT.", "notes": ["By the search, a change of spin on the way could lower the barrier.", "This charge needn't be the stable one at a given Fermi level.", "The series changes the barrier by more than the margin at which the search met another form. No such rival was strained, so at the larger strains this needn't be the barrier to travel.", "All the methods share a supercell and k-point that needn't have the host's symmetry. Where an unpaired electron has nearly equal orbitals to choose from, that can pick one or turn the dipole.", "In r²SCAN the program doubted the state or energy of the saddle (changed_orbitals).", "In r²SCAN the search for lower electronic states lowered the saddle by 0.40 eV, and the values are for that lower state."], "host_crystal": {"space_group": "Ia-3", "a_b_c_Å": {"r²SCAN": [10.157, 10.157, 10.157], "HSE06": [10.139, 10.139, 10.139], "PBEsol": [10.161, 10.161, 10.161]}, "volume_per_atom_Å3": {"r²SCAN": 13.1, "HSE06": 13.03, "PBEsol": 13.11}, "bulk_modulus_GPa": {"r²SCAN": 169, "HSE06": 171, "PBEsol": 159}, "elastic_constants_in_r²SCAN_GPa": {"C11": 254, "C12": 127, "C44": 65}, "band_gap_eV": {"r²SCAN": 1.67, "HSE06": 2.64, "PBEsol": 1.04}, "gap_under_pressure_meV_per_GPa": {"r²SCAN": 33.7, "HSE06": 37.1, "PBEsol": 33.1}}, "lowest_form": {"charge": 2, "net_spin_μB": 0, "structure_in_r²SCAN": {"point_group_within_0.1_Å": "3", "in_words": "One Ru lies between the sites, with 6 O at 2.14 to 2.27 Å and 4 In at 2.59 to 2.67 Å. The host's other largest moves are In by 0.44 Å.", "nearest_atoms_Å": ["Ru 0.00 0.00 0.00", "O -2.13 0.14 -0.15", "O 0.14 0.15 2.13", "O 0.15 -2.13 -0.14", "O -0.28 0.07 -2.25", "O 0.07 2.25 0.28", "O 2.25 -0.28 -0.07", "In -1.50 -1.49 1.49", "In 1.43 -1.37 -1.78", "In -1.38 1.78 -1.43", "In 1.78 1.43 1.37"]}, "Bader_charges_and_volumes_in_r²SCAN": "Ru +0.95 e and 13.3 Å³; the perfect host's In +1.96 e and 12.3 Å³; the perfect host's O -1.30 e and 13.6 Å³", "elastic_dipole_eV": {"r²SCAN": [10.3, 10.3, 10.3, -0.4, -0.4, 0.4], "HSE06": [9.6, 9.6, 9.6, -0.5, -0.5, 0.5], "PBEsol": [9.7, 9.7, 9.7, -0.4, -0.4, 0.4]}, "relaxation_volume_Å3": {"r²SCAN": 9.8, "HSE06": 9.0, "PBEsol": 9.8}, "relaxation_volume_with_the_Fermi_level_at_the_conduction_band_Å3": {"r²SCAN": 20.6, "HSE06": 20.9, "PBEsol": 20.4}}, "saddle": {"charge": 2, "net_spin_μB": 2, "structure_in_r²SCAN": {"point_group_within_0.04_Å": "1", "in_words": "One Ru lies between the sites, with 3 O at 1.86 to 2.01 Å and 2 In at 2.56 to 2.64 Å. The host's other largest moves are In by 0.63 Å, In by 0.43 Å, O by 0.32 Å and O by 0.31 Å. The largest moments, in μB, are 1.50 on Ru and 0.18 on O.", "nearest_atoms_Å": ["Ru 0.00 0.00 0.00", "O -0.96 -1.44 -0.69", "O 1.69 0.99 -0.23", "O 0.06 0.94 1.77", "In -2.24 -0.59 1.09", "In 0.97 -0.77 -2.33"]}, "Bader_charges_and_volumes_in_r²SCAN": "Ru +0.94 e and 14.8 Å³", "elastic_dipole_eV": {"r²SCAN": [21.5, 22.4, 17.2, 4.0, -2.5, 2.6], "HSE06": [20.8, 22.2, 16.6, 4.3, -2.4, 2.9], "PBEsol": [20.6, 20.6, 16.1, 4.3, -2.9, 2.1]}, "relaxation_volume_Å3": {"r²SCAN": 19.3, "HSE06": 18.6, "PBEsol": 19.2}, "relaxation_volume_with_the_Fermi_level_at_the_conduction_band_Å3": {"r²SCAN": 30.1, "HSE06": 30.5, "PBEsol": 29.8}}, "hop": {"largest_moves_between_its_ends": "Ru by (-1.3, 1.5, -1.3) Å", "barrier_eV": {"r²SCAN": 2.2, "HSE06": 2.38, "PBEsol": 2.04}, "migration_dipole_eV": {"r²SCAN": [11.2, 12.1, 6.9, 4.0, -2.5, 2.6], "HSE06": [11.2, 12.6, 7.0, 4.3, -2.4, 2.9], "PBEsol": [10.8, 10.8, 6.3, 4.3, -2.9, 2.1]}, "migration_volume_Å3": {"r²SCAN": 9.5, "HSE06": 9.6, "PBEsol": 9.4}, "slopes_of_the_barrier": {"meV_per_%_of_biaxial_strain": {"(0 0 1)": {"r²SCAN": -164, "HSE06": -170, "PBEsol": -154}, "(0 1 0)": {"r²SCAN": -60, "HSE06": -59, "PBEsol": -63}, "(1 0 0)": {"r²SCAN": -78, "HSE06": -86, "PBEsol": -63}}, "meV_per_%_of_strain_under_uniaxial_stress": {"[1 1 0]": {"r²SCAN": -91, "HSE06": -96, "PBEsol": -79}, "[1 -1 0]": {"r²SCAN": -21, "HSE06": -19, "PBEsol": -24}, "[1 0 -1]": {"r²SCAN": -53, "HSE06": -52, "PBEsol": -60}, "[1 0 1]": {"r²SCAN": 12, "HSE06": 12, "PBEsol": 18}, "[0 1 -1]": {"r²SCAN": 27, "HSE06": 28, "PBEsol": 37}, "[0 1 1]": {"r²SCAN": -79, "HSE06": -86, "PBEsol": -79}}}, "classical_rates_with_an_assumed_prefactor_of_1e13_per_s": {"at_400_°C": {"log10_of_hops_per_s": {"r²SCAN": -3.5, "HSE06": -4.8, "PBEsol": -2.3}, "factor_at_1_GPa_of_pressure": {"r²SCAN": 0.36, "HSE06": 0.36, "PBEsol": 0.36}, "range_of_the_methods_in_decades": 2.5}}}, "agreement_of_the_methods": "Each of the defect's volumes and slopes has 3 methods. Of the 14 that aren't close to zero, they agree on every sign, and their range is a median 9% of the largest size.", "series_in_r²SCAN": {"hydrostatic_pressure": {"volume_change_%": [-1.5, 0.0, 1.5], "pressure_GPa": [2.63, 0.0, -2.44], "lowest_form": {"mean_distance_from_Ru_to_its_6_nearest_O_Å": [2.199, 2.208, 2.216]}, "saddle": {"mean_distance_from_Ru_to_its_3_nearest_O_Å": [1.942, 1.947, 1.951]}, "barrier_eV": [2.353, 2.201, 2.052]}, "biaxial_strain_on_(0 0 1)_unless_another_is_named": {"strain_%": [-2.0, -1.0, 0.0, 1.0, 2.0], "stress_GPa": [-5.35, -2.6, 0.0, 2.47, 4.81], "volume_change_per_unit_strain": 1.0, "lowest_form": {"mean_distance_from_Ru_to_its_6_nearest_O_Å": [2.195, 2.202, 2.208, 2.214, 2.22]}, "saddle": {"plane": ["(0 1 0)", "(0 1 0)", null, "(0 0 1)", "(0 0 1)"], "mean_distance_from_Ru_to_its_3_nearest_O_Å": [1.942, 1.944, 1.947, 1.949, 1.951]}, "barrier_eV": [2.301, 2.256, 2.201, 2.035, 1.865]}, "uniaxial_stress_along_[1 1 0]_unless_another_is_named": {"strain_%": [-1.0, 0.0, 1.0], "stress_GPa": [-1.76, 0.0, 1.7], "volume_change_per_unit_strain": 0.34, "lowest_form": {"direction": ["[1 -1 0]", null, "[1 1 0]"], "mean_distance_from_Ru_to_its_6_nearest_O_Å": [2.205, 2.208, 2.209]}, "saddle": {"direction": ["[0 1 -1]", null, "[1 1 0]"], "mean_distance_from_Ru_to_its_3_nearest_O_Å": [1.946, 1.947, 1.948]}, "barrier_eV": [2.176, 2.201, 2.115]}}, "run_times": ["r²SCAN relaxation and search for lower states of the perfect supercell, in the DFT code (160 atoms): 91 s on 16 vCPUs (AMD EPYC).", "r²SCAN relaxation and search for lower states, in the DFT code (161 atoms): 476 s on 16 vCPUs (AMD EPYC 9755).", "r²SCAN relaxations and searches for lower states under strain of the perfect supercell, in the DFT code, 6 runs (160 atoms): 141 to 301 s each on 16 vCPUs (AMD EPYC).", "r²SCAN relaxations and searches for lower states under strain, in the DFT code (161 atoms): 2,052 s on 16 vCPUs (Intel Xeon).", "r²SCAN saddle search and search for lower states, in the DFT code (161 atoms): 4,601 s on 16 vCPUs (AMD EPYC 9755).", "r²SCAN saddle searches and searches for lower states under strain, in the DFT code (161 atoms): 4,280 s on 16 vCPUs (Intel Xeon).", "HSE06 relaxation and search for lower states of the perfect supercell, in the DFT code (160 atoms): 33 s on one H200.", "HSE06 relaxation and search for lower states, in the DFT code (161 atoms): 2,028 s on 16 vCPUs (Intel Xeon).", "HSE06 saddle search and search for lower states, in the DFT code (161 atoms): 3,692 s on 16 vCPUs (Intel Xeon).", "PBEsol relaxation and search for lower states of the perfect supercell, in the DFT code (160 atoms): 94 s on 8 vCPUs (AMD EPYC).", "PBEsol relaxation and search for lower states, in the DFT code (161 atoms): 183 s on 8 vCPUs (Intel Xeon).", "PBEsol saddle search and search for lower states, in the DFT code (161 atoms): 451 s on 8 vCPUs (Intel Xeon)."]}